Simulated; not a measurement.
{"formula": "V2FeIr9", "space_group": "P4/mmm", "property": "relaxed structure and formation energy", "method": {"name": "r²SCAN", "program": "dft", "known_error": "On magnetic metals in our tests, it missed measured formation enthalpies by 0.08 eV per atom and volumes by 2% on average. Its competing phases and elements may have used any of our builds. Put on one zero, their energies agreed within 0.13 meV per atom in nine of ten, but about one magnetic run in fifty ended in another state."}, "notes": ["A learned potential took the relaxation's first steps, and DFT finished it. No distortion of lower symmetry was looked for, except any that an order of spins or orbitals brings, so the crystal may be unstable against one.", "The values with spin–orbit coupling rest on a further run, with no atom moved and the spins started along c. All the others leave it out.", "The hull is built from a list of measured and predicted phases of these elements, in the same method. Most of those were relaxed by a learned potential and then loosely by DFT, which in a few left the potential's cell as it was.", "In our tests the cohesive energies of 22 transition metals missed by 0.4 eV per atom on average, and a compound carries its elements' errors in proportion.", "The states at the Fermi level are averaged over about 0.1 eV.", "A label such as Ir1 counts that element's sites, in the structure's order.", "The formation energy is relative to bcc V, ferromagnetic bcc Fe and fcc Ir.", "Our list of phases has no other structure of this formula, so none was compared.", "r²SCAN puts the magnetic metals Cr, Fe and Co too low in energy beside many of their compounds, so one that has been made can seem unstable, most of all where that element is among its competing phases. In our tests, the formation energies of CoSb, Co₂P, Zr₂Co, HfCo₂, FeGe, FeSi and Cr₃Si lay about 0.1 to 0.2 eV per atom above measured ones, but those of Pt's alloys with Cr or Fe (CrPt₃, FePt, FePt₃ and Fe₃Pt) lay about as far below.", "r²SCAN can give a metal moments that are too large, or that the real one lacks, and can choose the wrong order."], "values": {"formation_energy_eV_per_atom": -0.4, "energy_above_hull_meV_per_atom": 8, "cohesive_energy_eV_per_atom": 6.91, "band_gap_eV": 0.0, "states_at_fermi_level_per_eV_per_atom": 0.64, "unenhanced_sommerfeld_coefficient_mJ_per_K2_per_mol_of_atoms": 1.5, "density_g_per_cm3": 18.89, "volume_Å3_per_atom": 13.83, "magnetic_order": "antiferromagnetic", "kind_of_order_is_decided_in_this_method": true, "net_moment_μB_per_formula_unit": 0.0, "formation_energy_with_spin_orbit_eV_per_atom": -0.399, "band_gap_with_spin_orbit_eV": 0.0, "states_at_fermi_level_with_spin_orbit_per_eV_per_atom": 0.69, "dimensions_of_bonding": 3, "is_polar": false, "nearest_neighbours_Å": {"V–Ir": 2.64, "Ir–Ir": 2.68, "Fe–Ir": 2.69}, "neighbours": {"V": "12 Ir (4 at 2.64, 4 at 2.69 and 4 at 2.72 Å) [cuboctahedron]", "Fe": "12 Ir (4 at 2.69 and 8 at 2.72 Å) [cuboctahedron]", "Ir1": "4 Fe at 2.69 Å and 8 Ir at 2.72 Å [cuboctahedron]", "Ir2": "8 Ir at 2.69 Å and 4 V at 2.72 Å [cuboctahedron]", "Ir3": "8 Ir (4 at 2.68 and 4 at 2.69 Å) and 4 V at 2.69 Å [cuboctahedron]", "Ir4": "2 V at 2.64 Å, 8 Ir (2 at 2.68, 4 at 2.69 and 2 at 2.72 Å) and 2 Fe at 2.72 Å [cuboctahedron]"}, "shortest_distances_of_other_pairs_Å": {"V–Fe": 3.78, "V–V": 3.81, "Fe–Fe": 3.81}, "lowest_mixture_of_other_formulas": [{"formula": "VIr3", "space_group": "P6_3/mmc", "share_of_atoms": 0.667, "formation_energy_eV_per_atom": -0.554, "structure_is_from": "the Materials Project"}, {"formula": "FeIr7", "space_group": "Fm-3m", "share_of_atoms": 0.222, "formation_energy_eV_per_atom": -0.071, "structure_is_from": "Alexandria"}, {"formula": "FeIr", "space_group": "Pm-3m", "share_of_atoms": 0.111, "formation_energy_eV_per_atom": -0.2, "structure_is_by_analogy": true}], "energy_above_that_mixture_meV_per_atom": 8}, "structure": {"cell": {"a": 3.807, "c": 11.447}, "sites": [["V", "2g", 0, 0, 0.3298], ["Fe", "1a", 0, 0, 0], ["Ir", "1c", 0.5, 0.5, 0], ["Ir", "2e", 0, 0.5, 0.5], ["Ir", "2h", 0.5, 0.5, 0.3346], ["Ir", "4i", 0, 0.5, 0.1702]], "relaxed_in": "r²SCAN", "before_relaxation": {"source": "a calculated one from the Alexandria database", "space_group": "P4/mmm", "cell": {"a": 3.834, "c": 11.518}, "sites": [["V", "2g", 0, 0, 0.3301], ["Fe", "1a", 0, 0, 0], ["Ir", "1c", 0.5, 0.5, 0], ["Ir", "2e", 0, 0.5, 0.5], ["Ir", "2h", 0.5, 0.5, 0.3341], ["Ir", "4i", 0, 0.5, 0.1688]]}}, "notes_on_the_results": {"notes": ["The VIr₃ in the mixture lies 19 meV per atom below a measured form, which is in space group Pm-3m (COD 1538096)."]}, "run_times": {"relaxation_and_ground_state": ["The learned potential PET-OMat, first guess at the structure, which DFT may not use (12 atoms): 8 s on 4 vCPUs (Intel Xeon).", "r²SCAN single point, 6 runs (12 atoms): from 9 s (243 k-points, light settings) to 28 s (256 k-points, spin-polarised, light settings) on 4 vCPUs (AMD EPYC), summing to 2.1 min.", "r²SCAN single point, 8 runs (spin-polarised): from 11 s (24 atoms, 100 k-points, light settings) to 50 s (24 atoms, 400 k-points) on 16 vCPUs (AMD EPYC), summing to 2.9 min.", "r²SCAN relaxation, 3 runs (spin-polarised): from 13 s (12 atoms, 256 k-points, 5 steps) to 35 s (24 atoms, 120 k-points, 4 steps) on 16 vCPUs (AMD EPYC), summing to 73 s.", "r²SCAN single point with band energies (24 atoms, 400 k-points, bands at 113 k-points, spin-polarised): 97 s on 16 vCPUs (AMD EPYC).", "r²SCAN single point with density of states (24 atoms, 60 k-points, 480-point k-mesh for the density of states, spin-polarised): 42 s on 16 vCPUs (AMD EPYC).", "r²SCAN+SOC single point with density of states (24 atoms, 60 k-points, 480-point k-mesh for the density of states): 2.5 min on 16 vCPUs (AMD EPYC).", "Together these used 2.5 vCPU-hours."]}}